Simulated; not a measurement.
{"formula": "CrPO4", "space_group": "Pnma", "property": "magnetic ground state among collinear orders", "method": {"name": "r²SCAN+U (U = 1 eV on Cr)", "program": "dft", "known_error": "On oxides and halides with a U in our tests, it told rightly whether a magnet has a net moment or is an antiferromagnet in 158 of 184, missed measured ordered moments by 0.3 μB on average, and gave an order to 10 of 11 that really have none. Its competing phases and elements may have used any of our builds. Put on one zero, their energies agreed within 0.13 meV per atom in nine of ten, but about one magnetic run in fifty ended in another state."}, "notes": ["The moments are spins alone, and a site's is that within a sphere whose radius is about 0.4 of its atom's shortest bond.", "In our tests on oxides, the gap in r²SCAN with a U missed measured ones by 0.5 eV on average, and was about as often too wide as too narrow."], "caution": "Some of these results are doubtful; see the notes after them.", "structure": {"cell": {"a": 8.623, "b": 6.275, "c": 4.674}, "sites": [["Cr", "4a", 0, 0, 0], ["P", "4c", 0.1767, 0.25, 0.4776], ["O", "4c", 0.1183, 0.25, 0.7962], ["O", "4c", 0.3587, 0.25, 0.4419], ["O", "8d", 0.1228, 0.0468, 0.3364]], "relaxed_in": "r²SCAN+U (U = 1 eV on Cr)", "starting_structure": "a calculated one from the Alexandria database"}, "values": {"magnetic_order": "antiferromagnetic", "kind_of_order_is_decided_in_this_method": true, "net_moment_μB_per_formula_unit": 0.0, "site_moments_μB": {"Cr": [2.4, -2.4]}, "list_of_orders": [{"order": "the ground state's order (spins opposed in all of the Cr–Cr pairs at 3.15 Å, none at 4.67 Å and all at 4.90 Å)", "energy_meV_per_magnetic_atom": -2.2}, {"order": "spins opposed in all of the Cr–Cr pairs at 3.15 Å, none at 4.67 Å and half at 4.90 Å", "energy_meV_per_magnetic_atom": -1.7}, {"order": "spins opposed in all of the Cr–Cr pairs at 3.15 Å, all at 4.67 Å and half at 4.90 Å", "energy_meV_per_magnetic_atom": -1.3}, {"order": "spins opposed in all of the Cr–Cr pairs at 3.15 Å, none at 4.67 Å and none at 4.90 Å", "energy_meV_per_magnetic_atom": -1.2}, {"order": "parallel spins", "energy_meV_per_magnetic_atom": 0}]}, "ground_state": {"method": "r²SCAN+U", "program": "dft", "energy_above_hull_meV_per_atom": 13}, "notes_on_the_results": {"notes": ["By their coarse meshes of k-points, the list's energies can be several meV off.", "The crystal lies 13 meV per atom above another structure of this formula, a measured one (COD 1544344) in space group Imma.", "Spins are opposed in all of the Cr–Cr pairs at 3.14 Å. The spins form alternating (110) layers, 2.5 Å apart.", "This is the lowest state found from 16 collinear starts. The list's distances and energies, per Cr, are from rougher runs with fewer k-points, on the structure relaxed from parallel spins. With the two compared states relaxed and with the full k-points, this state lies 2.6 meV per Cr below parallel spins. The list leaves out further states, from −0.9 up."]}}